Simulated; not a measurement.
{"formula": "Ba2Ag2NiO2Se2", "space_group": "I4/mmm", "property": "vacancy", "of": {"defect": "Ba vacancy", "charge": 0}, "method": {"name": "r²SCAN supercell, relaxed in a fixed cell", "program": "dft", "known_error": "In 25 pure metals the vacancy's energy was 0.3 eV from the measured one on average and up to 1.1 eV off, and five vacancies other than O's in compounds with a gap were 0.2 to 1.1 eV too low; no alloy or metallic compound was checked, and of magnetic compounds only two oxides, whose O vacancies were 0.3 and 0.9 eV too high."}, "notes": ["Only the neutral defect was calculated, though in a crystal with a gap a charged one may cost less.", "The remaining notes are on the crystal's structure and ground state.", "r²SCAN can choose the wrong magnetic order, or give one to a crystal that really has none."], "caution": "The crystal's structure or ground state is in some doubt; see the notes after the results.", "values": {"formation_energy_with_its_atom_put_in_its_element_eV": null, "element_as": null, "change_of_net_moment_muB": null}, "structure": {"cell": {"a": 4.218, "c": 20.013}, "sites": [["Ag", "4d", 0, 0.5, 0.25], ["Ba", "4e", 0, 0, 0.4143], ["Ni", "2a", 0, 0, 0], ["O", "4c", 0, 0.5, 0], ["Se", "4e", 0, 0, 0.161]], "relaxed_in": "r²SCAN", "starting_structure": "a calculated one from the Open Quantum Materials Database"}, "ground_state": {"method": "r²SCAN", "program": "dft", "energy_above_hull_meV_per_atom": 62, "magnetic_order": "antiferromagnetic"}, "notes_on_the_results": {"notes": ["Its energy isn't settled. Of the 50 atoms over 5.0 Å away, it moves 1 by more than the 0.5 Å that is allowed. The largest such move is O's 0.55 Å, so the supercell may be too small for it, or the crystal unstable. In a supercell of 72 atoms that repeats every 11.9 Å, the calculation gave 6.25 eV for the vacancy, against bcc Ba (space group Im-3m). That is after 0.03 eV was taken off, by an estimate, for electrons or holes that crowd the bands. The vacancy is set against the supercell relaxed without it, which lies 0.09 eV under the undistorted crystal. The cell's net moment changed by 0.86 μB. A lone vacancy's energy in this crystal may be very different, so nothing here counts as a value. A learned potential (PET-OMat) gave DFT its first guess. Four further starting structures for DFT had a new bond between two of the vacancy's anions. One of those gave the lowest form, though those anions moved apart again. Its lead over the other forms may include the crystal's own gain.", "The remaining notes are on the crystal's structure and ground state.", "Without a U, the gap in r²SCAN of a compound with moments on an open d shell can be several times too narrow."]}, "run_times": {"this_property": ["The learned potential PET-OMat, relaxations of a supercell with a vacancy (71 atoms, 1 defect position): 42 s on 16 vCPUs (Intel Xeon).", "r²SCAN relaxation in a fixed cell, 7 runs (9 k-points, spin-polarised): from 2.2 min (71 atoms, 9 steps) to 11 min (71 atoms, 19 steps) on 16 vCPUs, summing to 43 min.", "r²SCAN single point, 7 runs (spin-polarised): from 29 s (18 atoms, 192 k-points) to 19 min (72 atoms, 48 k-points) on 16 vCPUs, summing to 46 min.", "r²SCAN single point (18 atoms, 36 k-points, spin-polarised): 35 s on 4 vCPUs (Intel Xeon).", "Together these used 24 vCPU-hours.", "Its runs, timed or not, include those on the perfect crystal, but not any shared ones behind its element's energy."]}}